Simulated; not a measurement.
{"material": "amorphous SiO₂/largely crystalline HfO₂ with an oxide layer of 75% Sr and 25% Ge", "family": "dipole layers between amorphous silica and largely crystalline hafnia", "design": {"dopant": "Ge", "codopant": "Sr", "share": 75}, "added_cations_1e14_per_cm2": {"Ge": 1.81, "Sr": 5.44}, "method": "Learned potentials made this structure. NEP89 quenched the two films, and PET-MAD relaxed them, and then, with every mass set to 25 u, melted the middle of the stack at 5000 K, held it at 3200 K for 4.5 ps, cooled it to 1400 K in 9 ps and then to 100 K, and relaxed it. r²SCAN at 500 eV (PAW, Γ point, dipole correction) then relaxed it for up to 12 steps, towards 0.12 eV/Å. Atoms tagged 0 stayed where the potentials put them, and those tagged 2 moved as one body. The undoped stacks' and crystalline oxides' values were calculated beforehand in the DFT code, with the same PAW files. A threshold shift is the vacuum step of a blank, which is the same stack with a layer of HfO₂, less this stack's.", "check_against_measurements": "This method missed its check: for six elements, differences between mean shifts were 0.32 V off, where 0.25 was allowed and predicting no change gives 0.44. That supports a large change's direction, and not its size. The other quantities are unchecked. No measured shift was compared for Ge. Measured with Sr alone, in other stacks: the most negative of five caps of unknown dose (Kirsch et al., Applied Physics Letters, 2008), whose shifts were 0.25 to 0.6 V in size (Sivasubramani et al., VLSI Symposium 2007).", "limits": "There is no silicon channel, gate metal or fixed charge, and the layer was put at the interface by hand. The potentials have no explicit long-range electrostatics. PET-MAD's energies favour large dipoles more than r²SCAN's do, so it probably exaggerates differences between layers. The slab's free faces can set its gap. The melt's height is fixed by an assumed volume for each oxide, which the added thickness mostly repeats.", "note": "This is one small glass. Its step scatters from glass to glass by 0.6 to 1.2 V, depending on the layer, so only the mean of many is a prediction. A state's shares are as the DFT code divides it among the atoms, and another division would give other shares.", "zero_of_the_shifts": "The blank only adds HfO₂ to HfO₂, which should shift nothing, yet its vacuum step lies 0.26 ± 0.05 V from that of the stack with no layer, for an unknown cause. So the zero of these shifts is unsure by about that much, and those from the blank were mostly more negative than the measured ones.", "threshold_shift_of_all_cells_V": {"mean": -0.923, "standard_error": 0.083, "cells": 128, "mean_from_the_stack_with_no_layer": -0.659}, "r2SCAN": {"vacuum_step_hafnia_less_silica_eV": 0.529, "slab_gap_eV": 3.228, "highest_filled_state_shares": {"Si": 0.0, "O": 0.94, "Hf": 0.06, "Ge": 0.0, "Sr": 0.0}, "lowest_empty_state_shares": {"Si": 0.02, "O": 0.44, "Hf": 0.53, "Ge": 0.01, "Sr": 0.01}, "threshold_shift_V": -1.69, "largest_force_left_eV_per_angstrom": 0.075, "dopants": {"Ge": {"effective_coordination_number": 4.27, "oxygen_bond_angstrom": 1.792, "share_of_its_oxygens_on_Si": 0.43, "share_of_its_oxygens_on_Hf": 0.29}, "Sr": {"effective_coordination_number": 5.42, "oxygen_bond_angstrom": 2.547, "share_of_its_oxygens_on_Si": 0.69, "share_of_its_oxygens_on_Hf": 0.35}}, "Si_O_Si_bridges": 41, "oxygens_on_one_Si": 14, "O_O_bonds": 0}, "structure_from_the_learned_potentials": {"cell_angstrom": [10.5, 10.5, 30.0], "elements": "Si Si O O Si O Si O Si Si O O O O O O Si O O Si O O Si O O O O O Si O O O O Si O O Si Si O O Si O Si Si O O Si Si O O O O O O Si O O O O O O O Si O O Si O Si Si O O Si O O O O O O Hf O Hf O O O Hf O O O O O O O Hf O O Hf O O O Hf O Hf Hf Hf Hf O Hf O Hf Hf O Hf O O O O O Hf O O Hf Hf O O Hf Hf O O O O O O O O O Hf Hf O O O Hf O Hf Hf O O O O Ge O Ge O O Sr O Sr Sr Sr O Sr Sr O", "tags": "010100001110000111011110010011111110011000011100010101100011100111101110222111122111211111221222111121221221211221212112212121111211122211211112111111111111111111", "positions_angstrom": [[4.026, 0.804, 6.448], [3.098, 6.169, 15.246], [7.85, 9.579, 5.602], [5.73, 5.09, 10.074], [6.425, 9.243, 6.36], [7.815, 1.216, 8.816], [9.622, 6.257, 6.278], [5.628, 2.714, 9.096], [4.703, 8.173, 10.752], [2.787, 2.59, 10.827], [1.393, 5.886, 11.975], [0.784, 2.546, 5.758], [5.471, 4.987, 5.809], [0.204, 5.222, 5.577], [9.85, 6.064, 7.896], [7.667, 6.804, 10.298], [6.894, 2.073, 9.98], [1.895, 9.901, 9.763], [6.724, 6.075, 7.87], [6.379, 6.395, 9.382], [10.298, 4.504, 9.996], [1.896, 2.034, 9.548], [1.468, 6.124, 13.588], [9.876, 7.841, 5.931], [8.093, 5.905, 5.768], [4.468, 9.731, 10.597], [2.8, 4.302, 5.697], [1.184, 4.244, 7.77], [6.082, 5.511, 16.107], [6.388, 0.989, 11.126], [1.557, 6.361, 9.366], [1.915, 10.053, 12.42], [8.729, 3.808, 13.828], [4.718, 4.043, 9.388], [3.43, 4.006, 10.401], [3.598, 0.368, 7.982], [8.024, 10.09, 8.726], [1.785, 7.0, 10.838], [4.67, 6.166, 15.584], [4.524, 2.376, 6.292], [1.084, 0.961, 6.061], [5.212, 10.276, 5.976], [9.383, 9.387, 6.172], [7.589, 8.181, 11.269], [10.47, 6.249, 14.135], [4.006, 1.604, 10.676], [1.238, 4.073, 6.158], [2.177, 0.593, 8.771], [4.113, 4.438, 7.949], [4.346, 0.55, 12.987], [6.049, 7.687, 5.962], [5.245, 7.541, 9.363], [2.629, 0.649, 5.58], [7.983, 9.39, 10.201], [7.548, 3.251, 14.8], [6.734, 9.429, 7.962], [9.28, 9.691, 7.777], [1.032, 0.646, 7.648], [8.002, 2.954, 10.699], [5.998, 8.138, 11.762], [10.276, 0.38, 11.016], [10.432, 10.447, 5.479], [4.257, 4.004, 6.392], [3.326, 7.42, 11.11], [7.011, 1.864, 14.204], [0.962, 9.815, 11.122], [8.489, 8.009, 12.55], [0.467, 5.274, 8.79], [4.855, 0.522, 11.464], [7.395, 6.47, 16.139], [0.704, 8.195, 11.11], [6.55, 6.152, 6.275], [5.352, 9.732, 23.709], [7.818, 8.313, 22.366], [2.802, 9.856, 23.822], [1.181, 8.156, 18.327], [3.874, 2.958, 20.052], [0.022, 1.102, 21.811], [2.454, 3.064, 18.484], [10.325, 9.884, 23.865], [9.654, 1.31, 23.512], [3.929, 6.508, 19.86], [0.063, 8.222, 21.799], [6.341, 3.08, 19.573], [9.42, 4.647, 23.379], [6.444, 8.236, 18.257], [9.025, 1.116, 18.076], [8.74, 4.718, 18.184], [9.115, 9.857, 19.886], [0.112, 4.634, 21.766], [2.913, 6.514, 23.75], [7.842, 4.461, 22.195], [5.055, 1.276, 19.629], [0.417, 2.972, 23.659], [8.286, 6.339, 23.84], [6.573, 9.918, 22.139], [6.337, 1.109, 17.948], [3.654, 8.24, 18.024], [5.266, 4.861, 21.753], [2.41, 6.467, 18.473], [5.381, 1.257, 21.903], [5.016, 8.233, 19.623], [4.057, 8.196, 23.26], [1.746, 2.968, 22.133], [7.701, 9.908, 18.085], [2.569, 8.223, 21.846], [1.458, 9.919, 22.216], [8.22, 3.05, 16.27], [4.108, 1.01, 23.513], [10.154, 1.101, 19.755], [1.12, 6.43, 20.144], [9.479, 7.988, 23.417], [0.226, 6.399, 23.721], [5.326, 8.203, 21.659], [2.647, 4.761, 21.905], [9.096, 6.486, 19.968], [5.634, 1.7, 24.521], [5.052, 4.709, 19.665], [1.202, 10.396, 16.936], [8.504, 2.919, 24.221], [6.783, 6.288, 22.322], [10.132, 4.709, 19.733], [7.892, 0.829, 22.791], [9.112, 2.865, 19.91], [4.176, 4.897, 23.414], [7.668, 6.529, 18.376], [3.416, 1.247, 18.12], [3.968, 9.992, 19.875], [8.98, 8.091, 17.933], [3.333, 2.974, 23.584], [1.2, 10.116, 20.039], [7.561, 9.815, 16.148], [2.132, 2.416, 12.282], [5.405, 6.726, 23.697], [2.587, 1.105, 21.992], [1.54, 6.423, 22.152], [7.831, 2.776, 18.234], [6.467, 10.144, 20.113], [5.865, 4.252, 24.201], [3.574, 4.662, 18.176], [2.469, 9.809, 18.429], [6.52, 6.323, 20.102], [10.217, 8.164, 19.629], [6.694, 2.766, 23.281], [6.285, 4.272, 15.077], [6.072, 5.142, 17.725], [3.056, 1.023, 15.027], [2.138, 6.34, 16.496], [2.453, 0.949, 13.332], [1.342, 2.663, 16.741], [1.458, 1.19, 15.839], [1.011, 4.722, 18.313], [1.171, 2.675, 20.02], [8.936, 1.465, 12.8], [2.322, 4.919, 14.392], [9.128, 5.388, 12.008], [10.409, 4.512, 15.99], [5.558, 0.568, 15.484], [2.585, 7.252, 14.08], [8.845, 8.088, 15.085], [9.976, 2.278, 9.356], [0.697, 1.181, 14.234]]}, "structure_after_r2SCAN": {"cell_angstrom": [10.5, 10.5, 30.0], "elements": "Si Si O O Si O Si O Si Si O O O O O O Si O O Si O O Si O O O O O Si O O O O Si O O Si Si O O Si O Si Si O O Si Si O O O O O O Si O O O O O O O Si O O Si O Si Si O O Si O O O O O O Hf O Hf O O O Hf O O O O O O O Hf O O Hf O O O Hf O Hf Hf Hf Hf O Hf O Hf Hf O Hf O O O O O Hf O O Hf Hf O O Hf Hf O O O O O O O O O Hf Hf O O O Hf O Hf Hf O O O O Ge O Ge O O Sr O Sr Sr Sr O Sr Sr O", "tags": "010100001110000111011110010011111110011000011100010101100011100111101110222111122111211111221222111121221221211221212112212121111211122211211112111111111111111111", "positions_angstrom": [[4.026, 0.804, 6.448], [2.921, 6.027, 15.182], [7.85, 9.579, 5.602], [5.722, 5.085, 10.073], [6.425, 9.243, 6.36], [7.815, 1.216, 8.816], [9.622, 6.257, 6.278], [5.628, 2.714, 9.096], [4.663, 8.16, 10.731], [2.764, 2.585, 10.806], [1.323, 5.86, 11.9], [0.784, 2.546, 5.758], [5.471, 4.987, 5.809], [0.204, 5.222, 5.577], [9.85, 6.064, 7.896], [7.642, 6.813, 10.278], [6.881, 2.063, 9.978], [1.9, 9.88, 9.732], [6.724, 6.075, 7.87], [6.351, 6.395, 9.375], [10.282, 4.5, 9.982], [1.878, 2.042, 9.519], [1.327, 6.012, 13.52], [9.876, 7.841, 5.931], [8.093, 5.905, 5.768], [4.466, 9.72, 10.559], [2.8, 4.302, 5.697], [1.184, 4.244, 7.77], [5.884, 5.321, 15.991], [6.348, 0.985, 11.104], [1.572, 6.353, 9.327], [1.856, 9.997, 12.361], [8.558, 3.655, 13.78], [4.708, 4.035, 9.392], [3.422, 3.998, 10.4], [3.598, 0.368, 7.982], [8.024, 10.09, 8.726], [1.747, 6.988, 10.809], [4.492, 6.036, 15.499], [4.524, 2.376, 6.292], [1.084, 0.961, 6.061], [5.212, 10.276, 5.976], [9.383, 9.387, 6.172], [7.561, 8.176, 11.261], [10.312, 6.06, 14.028], [3.966, 1.582, 10.617], [1.238, 4.073, 6.158], [2.177, 0.593, 8.771], [4.113, 4.438, 7.949], [4.252, 0.536, 12.934], [6.049, 7.687, 5.962], [5.196, 7.516, 9.341], [2.629, 0.649, 5.58], [7.955, 9.391, 10.199], [7.332, 3.08, 14.685], [6.734, 9.429, 7.962], [9.28, 9.691, 7.777], [1.032, 0.646, 7.648], [7.988, 2.944, 10.696], [5.963, 8.102, 11.73], [10.247, 0.356, 10.915], [10.432, 10.447, 5.479], [4.257, 4.004, 6.392], [3.281, 7.426, 11.104], [6.84, 1.696, 14.045], [0.921, 9.782, 11.055], [8.446, 8.023, 12.548], [0.467, 5.274, 8.79], [4.811, 0.516, 11.433], [7.207, 6.262, 16.039], [0.647, 8.171, 11.025], [6.55, 6.152, 6.275], [5.012, 9.515, 23.61], [7.478, 8.096, 22.268], [2.462, 9.639, 23.724], [0.889, 7.942, 18.209], [3.557, 2.75, 19.971], [-0.313, 0.891, 21.711], [2.161, 2.87, 18.409], [9.985, 9.666, 23.767], [9.314, 1.092, 23.414], [3.624, 6.298, 19.766], [-0.278, 8.001, 21.699], [6.022, 2.861, 19.462], [9.081, 4.43, 23.281], [6.162, 8.017, 18.155], [8.722, 0.919, 17.98], [8.472, 4.51, 18.086], [8.787, 9.648, 19.781], [-0.222, 4.427, 21.665], [2.573, 6.296, 23.651], [7.502, 4.244, 22.097], [4.728, 1.062, 19.528], [0.077, 2.755, 23.56], [7.946, 6.122, 23.742], [6.233, 9.7, 22.041], [6.034, 0.894, 17.85], [3.368, 8.029, 17.92], [4.938, 4.635, 21.652], [2.123, 6.254, 18.389], [5.041, 1.04, 21.805], [4.719, 8.023, 19.517], [3.717, 7.978, 23.162], [1.407, 2.751, 22.035], [7.403, 9.707, 18.026], [2.23, 8.005, 21.748], [1.118, 9.702, 22.117], [7.929, 2.846, 16.176], [3.769, 0.792, 23.415], [9.832, 0.9, 19.669], [0.802, 6.223, 20.036], [9.139, 7.771, 23.319], [-0.114, 6.182, 23.623], [4.986, 7.989, 21.556], [2.307, 4.544, 21.807], [8.791, 6.286, 19.874], [5.294, 1.482, 24.422], [4.755, 4.497, 19.574], [0.979, 10.159, 16.737], [8.164, 2.702, 24.123], [6.443, 6.07, 22.224], [9.839, 4.502, 19.636], [7.552, 0.612, 22.693], [8.787, 2.659, 19.819], [3.836, 4.679, 23.316], [7.393, 6.321, 18.29], [3.099, 1.042, 18.038], [3.64, 9.775, 19.775], [8.705, 7.885, 17.836], [2.993, 2.756, 23.485], [0.865, 9.896, 19.917], [7.332, 9.627, 16.077], [2.083, 2.39, 12.24], [5.065, 6.508, 23.598], [2.247, 0.887, 21.893], [1.2, 6.206, 22.053], [7.53, 2.583, 18.145], [6.135, 9.92, 20.0], [5.525, 4.035, 24.102], [3.303, 4.445, 18.079], [2.173, 9.588, 18.321], [6.209, 6.101, 19.993], [9.927, 7.964, 19.529], [6.354, 2.549, 23.183], [6.06, 4.108, 14.919], [5.827, 4.915, 17.593], [2.905, 0.93, 14.975], [1.919, 6.107, 16.407], [2.353, 0.908, 13.27], [1.071, 2.474, 16.65], [1.277, 1.02, 15.742], [0.733, 4.52, 18.216], [0.84, 2.478, 19.915], [8.836, 1.3, 12.767], [2.215, 4.801, 14.255], [8.983, 5.257, 11.983], [10.137, 4.333, 15.906], [5.395, 0.403, 15.393], [2.388, 7.163, 14.074], [8.724, 7.953, 15.13], [9.967, 2.286, 9.337], [0.579, 1.103, 14.105]]}, "run_times": ["melt and quench of 2 cells with the learned potential PET-MAD, 64 runs (162 atoms): 2,434 to 6,188 s each on 4 vCPUs (AMD EPYC, Intel Xeon).", "r²SCAN relaxation, 128 runs (162 atoms): 106 to 1,242 s each on 16 vCPUs (AMD EPYC, Intel Xeon).", "HSE06 single point, 4 runs (162 atoms): 413 to 866 s each on 16 vCPUs (AMD EPYC, Intel Xeon)."]}